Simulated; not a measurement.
{"formula": "Eu2PdSi3", "space_group": "P6/mmm", "property": "Raman spectrum", "method": {"name": "harmonic modes at Γ, from force constants by displacements in r²SCAN", "program": "The DFT code, with our own scripts for the modes and their symmetries", "known_error": "In our tests on 8 metals, half of 23 measured Raman lines were met within 2.1%, but three were 13 to 15% off."}, "notes": ["Only a few kinds of bond are examined in naming a mode's motion, so it may also stretch others.", "The lines' areas aren't calculated.", "Scattering by magnons is left out.", "The k-points can move a metal's low modes far: in our tests a denser mesh raised one by half in one metal, and made a large imaginary one real in another.", "The remaining notes are on the crystal's structure and ground state.", "r²SCAN puts Eu's filled 4f levels too high, which narrows the gap of a compound of divalent Eu or closes it, and its volume can be 5% too small.", "r²SCAN can choose the wrong magnetic order in a metal."], "caution": "Some of these results are doubtful; see the notes after them.", "structure": {"cell": {"a": 8.283, "c": 4.321}, "sites": [["Eu", "1a", 0, 0, 0], ["Eu", "3f", 0.5, 0, 0], ["Pd", "2d", "1/3", "2/3", 0.5], ["Si", "6m", 0.1647, 0.3294, 0.5]], "relaxed_in": "r²SCAN", "starting_structure": "a measured one from the Crystallography Open Database"}, "values": {"lines_allowed_by_symmetry": 5, "strongest_line_cm-1": null, "strongest_line_percent_of_area": null, "strongest_line_efficiency_1e-9_per_cm_per_sr": null, "total_efficiency_1e-9_per_cm_per_sr": null, "lines": [{"frequency_cm-1": 116, "symmetry": "E2g", "kinetic_energy_and_motion": "Pd 85%"}, {"frequency_cm-1": 172, "symmetry": "E1g", "kinetic_energy_and_motion": "Si 100%"}, {"frequency_cm-1": 276, "symmetry": "E2g", "kinetic_energy_and_motion": "Si 86%; stretches Pd–Si"}, {"frequency_cm-1": 366, "symmetry": "A1g", "kinetic_energy_and_motion": "Si 100%; stretches Pd–Si and Si–Si"}, {"frequency_cm-1": 419, "symmetry": "E2g", "kinetic_energy_and_motion": "Si 100%; stretches Si–Si"}], "optical_modes_by_where_symmetry_allows_them": {"Raman": "A1g + E1g + 3E2g", "infrared": "3A2u + 5E1u", "neither Raman nor infrared": "A2g + 2B1g + 2B1u + 2B2u + 2E2u"}}, "ground_state": {"method": "r²SCAN", "program": "dft", "energy_above_hull_meV_per_atom": 0, "magnetic_order": "ferrimagnetic"}, "notes_on_the_results": {"notes": ["In r²SCAN the crystal has no gap, so any laser would be in resonance.", "A separate calculation of its harmonic spectrum, by frozen waves, found no imaginary mode at its own wavevectors.", "The remaining notes are on the crystal's structure and ground state.", "Learned potentials relaxed some other structures of this formula and put them higher, and DFT didn't calculate them, so one may still be lower."]}, "run_times": {"this_property": ["r²SCAN finite-difference Γ-point phonons with their ground state (12 atoms, 432 k-points, spin-polarised): 6.6 min on 16 vCPUs (AMD EPYC)."]}}